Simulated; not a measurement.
{"formula": "C13H14N2", "space_group": "P-1", "property": "refractive index and optical absorption", "method": {"name": "r²SCAN+rVV10 by independent particles, moved to HSE06's gap, without excitons, local fields, phonons or spin–orbit coupling", "program": "dft", "known_error": "In our tests on three crystals of molecules or rare-gas atoms the refractive index was 6 to 9% too high, partly because their relaxed cells are denser than the measured ones."}, "notes": ["Local fields, which are strong in a molecule or a molecular ion, would lower the index most along its bonds, and can halve the birefringence.", "The onsets rest on HSE06's gap, which is too narrow in such crystals, and leave out excitons, which lower a real edge and so take back much of that error, or reverse it. In our two tests, that gap lay 0.3 and 0.4 eV above the measured edge of absorption.", "Coordinates of k are in the reciprocal axes of the conventional cell.", "The remaining notes are on the crystal's structure and ground state.", "In a crystal of molecules, the gap in r²SCAN+rVV10 was typically 35 to 45% narrower than by G₀W₀ in our tests."], "values": {"refractive_index_at_long_wavelengths": 1.79, "electronic_permittivity": 3.2, "refractive_index_at_589_nm": 1.85, "refractive_index_at_589_nm_by_polarisation": {"at 40° from a": 1.62, "at 45° from b": 1.86, "at 11° from c": 2.04}, "birefringence_at_long_wavelengths": 0.356, "birefringence_at_589_nm": 0.422, "abbe_number": 17, "onset_of_direct_absorption_at_1_per_μm_eV": 3.88, "onset_above_band_gap_eV": 0.0, "onset_of_direct_absorption_at_10_per_μm_eV": 4.12, "direct_absorption_at_589_nm_per_μm": 0, "efficiency_of_an_ideal_solar_cell_0.5_μm_thick_by_direct_absorption_percent": 0.1}, "structure": {"cell": {"a": 6.944, "b": 7.361, "c": 10.74, "alpha": 106.84, "beta": 92.35, "gamma": 93.97}, "sites": [["C", "2i", 0.0068, 0.2929, 0.1483], ["C", "2i", 0.0328, 0.2435, 0.92], ["C", "2i", 0.0771, 0.7762, 0.9792], ["C", "2i", 0.1924, 0.3808, 0.167], ["C", "2i", 0.2115, 0.8071, 0.4641], ["C", "2i", 0.2212, 0.3334, 0.948], ["C", "2i", 0.2459, 0.0176, 0.5264], ["C", "2i", 0.2678, 0.1404, 0.449], ["C", "2i", 0.28, 0.8665, 0.0065], ["C", "2i", 0.2635, 0.0943, 0.6614], ["C", "2i", 0.309, 0.3345, 0.5066], ["C", "2i", 0.3044, 0.2903, 0.7202], ["C", "2i", 0.3278, 0.4104, 0.6414], ["H", "2i", 0.0283, 0.8041, 0.1797], ["H", "2i", 0.072, 0.7181, 0.7689], ["H", "2i", 0.0795, 0.771, 0.3999], ["H", "2i", 0.1974, 0.7308, 0.5369], ["H", "2i", 0.2603, 0.4398, 0.2647], ["H", "2i", 0.2547, 0.0827, 0.3435], ["H", "2i", 0.25, 0.0009, 0.7229], ["H", "2i", 0.2805, 1.0193, 0.055], ["H", "2i", 0.3323, 0.7553, 0.4054], ["H", "2i", 0.3284, 0.4294, 0.4469], ["H", "2i", 0.3623, 0.8048, 0.0709], ["H", "2i", 0.3556, 0.8477, 0.9172], ["H", "2i", 0.3613, 0.5621, 0.6866], ["H", "2i", 0.4566, 0.462, 0.8884], ["N", "2i", 0.2999, 0.4013, 0.0711], ["N", "2i", 0.3354, 0.3675, 0.8553]], "relaxed_in": "r²SCAN+rVV10", "starting_structure": "a measured one from the Crystallography Open Database"}, "ground_state": {"method": "r²SCAN+rVV10", "program": "dft", "energy_above_hull_meV_per_atom": 135, "magnetic_order": "none"}, "notes_on_the_results": {"notes": ["Every transition is moved up by 0.75 eV, which makes the least direct gap 3.88 eV, as in HSE06. That is also its band gap.", "The transition across r²SCAN+rVV10's least direct gap, at the zone-boundary point k = (0, 0.5, 0), is weak: its Kane energy 2|p|²/m is 0.55 eV, as a mean over polarisations. The first transition at that point whose mean Kane energy is 1 eV or more lies 0.26 eV higher.", "Some polarisation reaches 1 per μm at 3.88 eV, and at 4.14 eV all of them do, a spread of 0.26 eV. The first polarisation lies at 27° from c and the last at 20° from b, 84° apart.", "Up to 11 eV, the mean ε₂, smoothed by 0.1 eV, has peaks of 3.7 at 4.4 eV, 4.2 at 5.9 eV, 3.8 at 6.3 eV and 1.7 at 7.2 eV.", "The remaining notes are on the crystal's structure and ground state.", "Its volume ends 7% smaller than in the measured structure from which it began. The calculation leaves out thermal and zero-point expansion."]}, "run_times": {"this_property": ["HSE06 single point with band energies (58 atoms, 12 k-points, bands at 6 k-points): 18 s on 16 vCPUs (AMD EPYC).", "r²SCAN+rVV10 single point with independent-particle optics (58 atoms, 36 k-points, 209 bands, k·p interpolation between the k-points): 33 s on 16 vCPUs (AMD EPYC).", "r²SCAN+rVV10 single point with independent-particle optics (58 atoms, 36 k-points, 1 k-point for the optics, 79 empty bands): 22 s on 16 vCPUs (AMD EPYC).", "Together these used 19 vCPU-minutes."]}}